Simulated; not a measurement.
{"formula": "Ag2NiRhF8", "space_group": "P2/m", "property": "relaxed structure and formation energy", "method": {"name": "r²SCAN+U (U = 2.4 eV on Ni)", "program": "dft", "known_error": "On oxides and halides with a U in our tests, it missed measured formation enthalpies by 0.03 eV per atom and volumes by 1% on average. Its competing phases and elements may have used one too. Put on one zero, their energies agreed within 0.13 meV per atom in nine of ten, but about one magnetic run in fifty ended in another state."}, "notes": ["A learned potential took the relaxation's first steps, and DFT finished it. No distortion of lower symmetry was looked for, except any that an order of spins or orbitals brings, so the crystal may be unstable against one.", "The hull is built from a list of measured and predicted phases of these elements, in the same method. Most of those were relaxed by a learned potential and then loosely by DFT, which in a few left the potential's cell as it was.", "The energies of the metals with a U, and of O₂, F₂ and Cl₂, each have a shift that is fitted to measured formation enthalpies.", "In our tests on fluorides of Cr and Co, the method favoured the metal's higher valence by about 0.2 eV per metal atom, which bears on the energy above the hull.", "A label such as F1 counts that element's sites, in the structure's order.", "The formation energy is relative to fcc Ag, Ni's fitted energy, fcc Rh and F₂'s fitted energy.", "Our list of phases has no other structure of this formula, so none was compared.", "r²SCAN+U can choose the wrong magnetic order, or give one to a crystal that really has none."], "caution": "Some of these results are doubtful; see the notes after them.", "values": {"formation_energy_eV_per_atom": -1.704, "energy_above_hull_meV_per_atom": 40, "band_gap_eV": 0.0, "states_at_fermi_level_per_eV_per_atom": 0.19, "unenhanced_sommerfeld_coefficient_mJ_per_K2_per_mol_of_atoms": 0.44, "density_g_per_cm3": 5.29, "volume_Å3_per_atom": 13.84, "magnetic_order": "ferromagnetic", "kind_of_order_is_decided_in_this_method": false, "net_moment_μB_per_formula_unit": 1.0, "dimensions_of_bonding": 3, "is_polar": false, "nearest_neighbours_Å": {"Ni–F": 1.92, "Rh–F": 1.96, "Ag–F": 2.23}, "neighbours": {"Ag": "6 F (2 at 2.23, 2 at 2.28 and 2 at 2.48 Å) [AgF₆ octahedron, uneven bonds, angles 87 to 94°]", "Ni": "6 F (2 at 1.92 and 4 at 2.07 Å) [NiF₆ octahedron, angles 75 to 105°]", "Rh": "6 F (2 at 1.96 and 4 at 1.98 Å) [RhF₆ octahedron, angles 79 to 101°]", "F1": "1 Ni at 1.92 Å and 2 Ag at 2.23 Å", "F2": "1 Rh at 1.96 Å and 2 Ag at 2.28 Å", "F3": "1 Rh at 1.98 Å, 1 Ni at 2.07 Å (Rh–F–Ni 103°) and 1 Ag at 2.48 Å"}, "shortest_distances_of_other_pairs_Å": {"Ag–Ag": 3.06, "Ni–Rh": 3.17, "Ag–Ni": 3.84, "Ag–Rh": 3.88}, "lowest_mixture_of_other_formulas": [{"formula": "Ag2RhF6", "space_group": "P4_2/mnm", "share_of_atoms": 0.75, "formation_energy_eV_per_atom": -1.557, "structure_is_from": "OQMD"}, {"formula": "NiF2", "space_group": "P4_2/mnm", "share_of_atoms": 0.25, "formation_energy_eV_per_atom": -2.309, "structure_is_from": "the Materials Project"}], "energy_above_that_mixture_meV_per_atom": 40}, "structure": {"cell": {"a": 5.046, "b": 6.337, "c": 5.2, "beta": 93.19}, "sites": [["Ag", "2i", 0, 0.2412, 0], ["Ni", "1g", 0.5, 0, 0.5], ["Rh", "1h", 0.5, 0.5, 0.5], ["F", "2m", 0.2605, 0, 0.1993], ["F", "2n", 0.25, 0.5, 0.1967], ["F", "4o", 0.3049, 0.2586, 0.6419]], "relaxed_in": "r²SCAN+U (U = 2.4 eV on Ni)", "before_relaxation": {"source": "a calculated one from the Alexandria database", "space_group": "P2/m", "cell": {"a": 5.091, "b": 6.483, "c": 5.352, "beta": 93.5}, "sites": [["Ag", "2i", 0, 0.2435, 0], ["Ni", "1g", 0.5, 0, 0.5], ["Rh", "1h", 0.5, 0.5, 0.5], ["F", "2m", 0.2471, 0, 0.2112], ["F", "2n", 0.2423, 0.5, 0.2068], ["F", "4o", 0.312, 0.2603, 0.647]]}}, "notes_on_the_results": {"notes": ["The states at the Fermi level are averaged over about 0.1 eV. Its bands overlap so little that this average may be what gives it most of them, so they and the Sommerfeld coefficient are only rough.", "Through its 6 F, Ag shares edges with 2 Ag, and corners with 4 Ni and 4 Rh. Through its 6 F, Ni shares edges with 2 Rh, and corners with 8 Ag. Through its 6 F, Rh shares edges with 2 Ni, and corners with 8 Ag.", "The magnetic order is undecided, since the lowest states are too close to rank with confidence.", "Occupations of the d shells' natural orbitals, out of 1 for each spin, with U = 2.4 eV on Ni: Ni, majority 1.00 × 4, 0.97 and minority 1.00 × 3, 0.13, 0.08.", "The electrons with a U may settle in several states, and this is the lowest that a search found in this cell.", "It has no gap, as the valence and conduction bands overlap, by at least 0.15 eV.", "The crystal comes out as a metal with its U, which suits insulators: a U favours moments, and an order of charges or orbitals that would open a gap can be missed."]}, "run_times": {"relaxation_and_ground_state": ["The learned potential PET-OMat, first guess at the structure, which DFT may not use (12 atoms): 10 s on 4 vCPUs (AMD EPYC).", "r²SCAN+U single point, 5 runs (12 atoms): from 9 s (36 k-points, spin-polarised, light settings) to 19 s (60 k-points, spin-polarised) on 4 vCPUs (AMD EPYC), summing to 73 s.", "r²SCAN+U single point, 26 runs (spin-polarised, light settings): from 9 s (12 atoms, 168 k-points) to 51 s (24 atoms, 84 k-points) on 16 vCPUs (AMD EPYC), summing to 8.9 min.", "r²SCAN+U search for the lowest filling of the orbitals, 2 runs (12 atoms, 16 k-points, spin-polarised, light settings): 14 s to 1.7 min each on 4 vCPUs (AMD EPYC).", "r²SCAN+U relaxation, 7 runs (spin-polarised): from 30 s (12 atoms, 550 k-points, 2 steps) to 65 s (24 atoms, 280 k-points, 2 steps) on 16 vCPUs (AMD EPYC), summing to 5.4 min.", "r²SCAN+U single point with band energies, 4 runs (12 atoms, 560 k-points, spin-polarised): from 18 s (bands at 20 k-points) to 42 s (bands at 400 k-points) on 16 vCPUs (AMD EPYC), summing to 1.9 min.", "Together these used 4.5 vCPU-hours."]}}